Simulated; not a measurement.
{"material": "GaN with Li on 8.33% of the cation sites and P on 8.33% of the cation sites, stress-free", "series": ["GaN with 4 Li on cation sites and 4 X on cation sites, in a cell of 48 formula units, stress-free: the element X changes", "GaN with n Li on cation sites and n P on cation sites, in a cell of 48 formula units, stress-free: the number n changes"], "method": "Plane-wave PAW DFT in our DFT code, with static nuclei, in a neutral periodic cell of 48 formula units, Ga40Li4P4N48. Structures were searched with the learned potential PET-MAD, which also proposed the steps, and relaxed on r²SCAN+rVV10's forces at the k-point (¼, ¼, ¼). Values in r²SCAN, PBEsol and LDA are each relaxed again in that functional, on its own lattice, and HSE06's are single points on the r²SCAN+rVV10 structures. Energies, gaps and charges are taken on four k-points that include Γ, after a search for lower electronic states, which also tries spin in the main method, and in the others if the gap is narrow. A gap is between the last filled and the first empty level there, a defect's included. The smooth cutoff is centred at 570 eV, or 510 eV in HSE06. The cell's size and c/a are free, and it keeps its hexagonal or cubic shape. The cations are in one fixed quasi-random arrangement. Coordinations are Hoppe's effective ones, with their weighted bond lengths. The layered structure is the wurtzite's own cell, relaxed with each column's mean buckling held at zero, so it needn't be a minimum. Rock salt and zinc blende have a quasi-random arrangement of their own. Two cells' levels are lined up by the mean electrostatic potential at their N atoms. There is no vibrational, surface or interface energy.", "known_errors": ["The checks against measurements give mean differences, for r²SCAN+rVV10 unless another method is named. Our marks were set beforehand. A value's is in brackets, and changes between compositions or stresses have to be within 50% of their size, with 80% going the right way.", "The lattice constant a, against AlScN and GaScN films: 0.8% off on 13 values (mark 1%); the changes are 31% off; 9 of 9 go the right way. This met our marks.", "The ratio c/a, against AlScN, AlBN, GaScN and ZnMgO films: 0.9% off on 20 values (mark 1.5%); the changes are 33% off; 12 of 12 go the right way. This met our marks.", "The HSE06 gap, against AlScN, AlBN, AlYN and ZnMgO films: 12% off on 13 values (mark 10%); the changes are 39% off; 7 of 8 go the right way. This missed our marks.", "The dopant's share past which rock salt is lower than wurtzite, against where it first appears in films: 33% off on 4 values (mark 25%). This missed our marks. It's 49% against 35 to 40% in AlScN, 37% against 58% in ZnMgO, and 19% against 30% in AlCrN.", "Other dopants weren't checked, nor the effects of vacancies or strain.", "VASP's r²SCAN+rVV10 differs by 1% on 7 energies (of 339 meV per formula unit on average).", "In undoped crystals, on 33 energies (of 350 meV per formula unit on average), the differences from the RPA are 3% for r²SCAN+rVV10, 5% for r²SCAN, 9% for PBEsol, 6% for LDA and 4% for HSE06.", "A doped cell's stress-free phases are searched twice, the second time harder. So a lower form may remain.", "Another quasi-random arrangement of the dopants changed 36 energies between phases by 5% on average, and 27 meV per formula unit at most."], "doubts": ["Some of these results are doubtful; see the notes after them."], "energy_over_the_wurtzite_phase_meV_per_formula_unit": {"layered hexagonal (held flat)": {"r²SCAN+rVV10": 359.9, "r²SCAN": 368.0, "PBEsol": 335.9, "LDA": 344.2, "HSE06": 364.8, "methods_agree_on_the_sign": "yes"}, "rock salt": {"r²SCAN+rVV10": 653.6, "PBEsol": 608.6, "LDA": 620.9, "HSE06": 702.4, "methods_agree_on_the_sign": "yes among these, but there is no value in r²SCAN"}, "zinc blende": {"r²SCAN+rVV10": -62.1, "r²SCAN": -60.3, "PBEsol": -60.0, "LDA": -63.8, "HSE06": -57.2, "methods_agree_on_the_sign": "yes"}}, "lowest_of_these": {"r²SCAN+rVV10": "zinc blende", "r²SCAN": "zinc blende", "PBEsol": "zinc blende", "LDA": "zinc blende", "HSE06": "zinc blende"}, "changes": {"from": "GaN, stress-free", "the layered hexagonal (held flat) phase's energy over the wurtzite phase's, in meV per formula unit": {"r²SCAN+rVV10": -130.3, "r²SCAN": -127.4, "PBEsol": -132.2, "LDA": -142.8, "HSE06": -124.9, "methods_agree_on_the_sign": "yes"}, "the rock salt phase's energy over the wurtzite phase's, in meV per formula unit": {"r²SCAN+rVV10": -237.7, "PBEsol": -251.9, "LDA": -259.7, "HSE06": -252.7, "methods_agree_on_the_sign": "yes among these, but there is no value in r²SCAN"}, "the zinc blende phase's energy over the wurtzite phase's, in meV per formula unit": {"r²SCAN+rVV10": -75.8, "r²SCAN": -74.3, "PBEsol": -71.6, "LDA": -74.6, "HSE06": -76.1, "methods_agree_on_the_sign": "yes"}, "the wurtzite phase's gap, in eV": {"r²SCAN+rVV10": -1.17, "r²SCAN": -1.15, "PBEsol": -1.09, "LDA": -1.24, "HSE06": -1.19, "methods_agree_on_the_sign": "yes"}, "the wurtzite phase's last filled and first empty levels, in eV": {"HSE06": [0.75, -0.45]}}, "phases": {"wurtzite": {"search": "PET-MAD relaxed 51 starts, of which 51 kept this phase, and r²SCAN+rVV10 refined 2.", "r²SCAN+rVV10": {"a_A": 3.158, "c_A": 5.152, "c_over_a": 1.631, "mean_u": 0.3784, "least_and_most_buckling_of_a_column_A": [0.47, 0.76], "volume_per_cation_site_A3": 22.25, "by_element": {"Ga": {"coordination": 3.7, "bond_A": 1.926, "bader_charge_e": 1.66}, "Li": {"coordination": 3.9, "bond_A": 2.007, "bader_charge_e": 0.87}, "P": {"coordination": 3.8, "bond_A": 1.688, "bader_charge_e": 3.42}, "N": {"coordination": 3.5, "bond_A": 1.882, "bader_charge_e": -1.74}}}, "r²SCAN": {"a_A": 3.166, "c_A": 5.165}, "PBEsol": {"a_A": 3.164, "c_A": 5.164}, "LDA": {"a_A": 3.134, "c_A": 5.116}, "gap_eV": {"r²SCAN+rVV10": 1.2, "r²SCAN": 1.21, "PBEsol": 0.8, "LDA": 0.89, "HSE06": 2.07}}, "layered hexagonal (held flat)": {"r²SCAN+rVV10": {"a_A": 3.287, "c_A": 4.605, "c_over_a": 1.401, "mean_u": 0.5, "least_and_most_buckling_of_a_column_A": [0.0, 0.0], "volume_per_cation_site_A3": 21.54, "by_element": {"Ga": {"coordination": 3.7, "bond_A": 1.947, "bader_charge_e": 1.7}, "Li": {"coordination": 3.6, "bond_A": 2.013, "bader_charge_e": 0.87}, "P": {"coordination": 3.8, "bond_A": 1.704, "bader_charge_e": 3.34}, "N": {"coordination": 3.5, "bond_A": 1.903, "bader_charge_e": -1.76}}}, "r²SCAN": {"a_A": 3.29, "c_A": 4.634}, "PBEsol": {"a_A": 3.297, "c_A": 4.607}, "LDA": {"a_A": 3.266, "c_A": 4.566}, "gap_eV": {"r²SCAN+rVV10": 1.46, "r²SCAN": 1.44, "PBEsol": 1.04, "LDA": 1.21, "HSE06": 2.27}, "last_filled_and_first_empty_levels'_shifts_from_the_wurtzite_phase_eV": {"HSE06": [0.02, 0.23]}}, "rock salt": {"search": "PET-MAD relaxed 59 starts, of which 56 kept this phase, and r²SCAN+rVV10 refined 2.", "r²SCAN+rVV10": {"a_A": 4.23, "volume_per_cation_site_A3": 18.92, "by_element": {"Ga": {"coordination": 5.3, "bond_A": 2.073, "bader_charge_e": 1.73}, "P": {"coordination": 4.6, "bond_A": 1.743, "bader_charge_e": 3.31}, "Li": {"coordination": 5.1, "bond_A": 2.176, "bader_charge_e": 0.89}, "N": {"coordination": 4.7, "bond_A": 2.011, "bader_charge_e": -1.79}}}, "PBEsol": {"a_A": 4.244}, "LDA": {"a_A": 4.201}, "gap_eV": {"r²SCAN+rVV10": 1.97, "PBEsol": 1.45, "LDA": 1.49, "HSE06": 2.76}, "last_filled_and_first_empty_levels'_shifts_from_the_wurtzite_phase_eV": {"HSE06": [-0.44, 0.26]}}, "zinc blende": {"search": "PET-MAD relaxed 51 starts, of which 51 kept this phase, and r²SCAN+rVV10 refined 2.", "r²SCAN+rVV10": {"a_A": 4.453, "volume_per_cation_site_A3": 22.08, "by_element": {"Ga": {"coordination": 3.8, "bond_A": 1.933, "bader_charge_e": 1.65}, "P": {"coordination": 3.7, "bond_A": 1.675, "bader_charge_e": 3.42}, "Li": {"coordination": 3.8, "bond_A": 1.99, "bader_charge_e": 0.87}, "N": {"coordination": 3.6, "bond_A": 1.889, "bader_charge_e": -1.74}}}, "r²SCAN": {"a_A": 4.463}, "PBEsol": {"a_A": 4.462}, "LDA": {"a_A": 4.42}, "gap_eV": {"r²SCAN+rVV10": 1.14, "r²SCAN": 1.15, "PBEsol": 0.74, "LDA": 0.93, "HSE06": 2.02}, "last_filled_and_first_empty_levels'_shifts_from_the_wurtzite_phase_eV": {"HSE06": [0.42, 0.37]}}}, "r²SCAN+rVV10_structure_of_the_wurtzite_phase": {"cell_A": [[9.474, 0.0, 0.0], [0.0, 10.94, 0.0], [0.0, 0.0, 10.304]], "fractional_positions": {"Ga": "0.9965 0.9973 0.9994; 0.1689 0.2489 0.9955; 0.0034 0.1655 0.2518; 0.1645 0.4127 0.2526; 0.0055 0.9978 0.5046; 0.1730 0.2421 0.5060; 0.0002 0.1669 0.7522; 0.1737 0.4192 0.7423; 0.9998 0.4986 0.9929; 0.1749 0.7497 0.9908; 0.9989 0.6638 0.2557; 0.1740 0.9187 0.2580; 0.0039 0.5041 0.5054; 0.1622 0.7557 0.5101; 0.0022 0.6700 0.7527; 0.1714 0.9163 0.7505; 0.3389 0.9979 0.9946; 0.5024 0.2496 0.9951; 0.3334 0.1665 0.2527; 0.4959 0.4146 0.2485; 0.4928 0.2426 0.5108; 0.3383 0.1630 0.7495; 0.3351 0.5036 0.9897; 0.4965 0.7489 0.9774; 0.5045 0.9351 0.2548; 0.4989 0.7572 0.5037; 0.4976 0.9166 0.7508; 0.8293 0.2514 0.9942; 0.6621 0.1701 0.2520; 0.6611 0.9997 0.5044; 0.8327 0.2438 0.5028; 0.6623 0.1686 0.7543; 0.8314 0.4167 0.7459; 0.6643 0.4987 0.9817; 0.8263 0.7534 0.9956; 0.8258 0.9237 0.2556; 0.6591 0.4991 0.5039; 0.8359 0.7551 0.5045; 0.6639 0.6659 0.7428; 0.8318 0.9189 0.7554", "Li": "0.3336 0.9991 0.5035; 0.4984 0.4197 0.7450; 0.3357 0.6663 0.7415; 0.6677 0.0016 0.9976", "P": "0.3383 0.6520 0.2555; 0.3308 0.4955 0.4985; 0.8357 0.4191 0.2568; 0.6665 0.6585 0.2605", "N": "0.9995 0.9964 0.1907; 0.1651 0.2526 0.1864; 0.0013 0.1693 0.4376; 0.1817 0.4267 0.4390; 0.0002 0.0021 0.6913; 0.1668 0.2512 0.6910; 0.9986 0.1682 0.9434; 0.1680 0.4181 0.9362; 0.9806 0.4912 0.1987; 0.1977 0.7317 0.2022; 0.9986 0.6659 0.4381; 0.1622 0.9107 0.4371; 0.0014 0.5002 0.6891; 0.1616 0.7514 0.6902; 0.9996 0.6667 0.9515; 0.1659 0.9163 0.9449; 0.3342 0.9994 0.1858; 0.4986 0.2540 0.1889; 0.3328 0.1734 0.4338; 0.4792 0.4287 0.4382; 0.3329 0.9993 0.6959; 0.4995 0.2489 0.6904; 0.3337 0.1672 0.9410; 0.4980 0.4184 0.9548; 0.3280 0.5114 0.1962; 0.5034 0.7067 0.2075; 0.3340 0.6443 0.4230; 0.5050 0.9112 0.4323; 0.3255 0.5005 0.6497; 0.5066 0.7515 0.6817; 0.3329 0.6641 0.9390; 0.4995 0.9123 0.9402; 0.6698 0.0078 0.1918; 0.8296 0.2793 0.1972; 0.6645 0.1719 0.4389; 0.8351 0.4183 0.4192; 0.6680 0.0019 0.6898; 0.8351 0.2515 0.6868; 0.6680 0.1738 0.9393; 0.8348 0.4192 0.9365; 0.6868 0.5055 0.2094; 0.8036 0.7369 0.1988; 0.6692 0.6621 0.4203; 0.8333 0.9185 0.4416; 0.6749 0.5025 0.6811; 0.8341 0.7501 0.6891; 0.6669 0.6645 0.9355; 0.8381 0.9129 0.9399"}}, "notes_on_the_results": {"doubts": ["In r²SCAN, the rock salt phase distorted past our own limit of 0.40 Å rms. It ended 0.84 Å rms from that lattice's sites."]}, "run_times": ["one phase's search with PET-MAD, and its r²SCAN+rVV10 relaxations in our DFT code, 6 runs (96 atoms): 92 to 398 s each on 8 vCPUs (AMD EPYC 9755, Intel Xeon, Intel Xeon Platinum 8488C).", "one route's r²SCAN+rVV10 relaxations and elastic bands in our DFT code, with starts and steps from PET-MAD (96 atoms): 655 s on 8 vCPUs (AMD EPYC 9755).", "r²SCAN+rVV10 single points in our DFT code, with a search for lower electronic states and Bader charges (96 atoms): 577 s on 8 vCPUs (AMD EPYC 9755).", "the phases, bands and saddle relaxed again in r²SCAN, in our DFT code, with steps from PET-MAD (96 atoms): 882 s on 8 vCPUs (AMD EPYC 9755).", "r²SCAN single points in our DFT code, with a search for lower electronic states (96 atoms): 173 s on 8 vCPUs (AMD EPYC 9755).", "the phases, bands and saddle relaxed again in PBEsol, in our DFT code, with steps from PET-MAD (96 atoms): 434 s on 8 vCPUs (AMD EPYC 9755).", "PBEsol single points in our DFT code, with a search for lower electronic states (96 atoms): 110 s on 8 vCPUs (AMD EPYC 9755).", "the phases, bands and saddle relaxed again in LDA, in our DFT code, with steps from PET-MAD (96 atoms): 558 s on 8 vCPUs (AMD EPYC 9755).", "LDA single points in our DFT code, with a search for lower electronic states (96 atoms): 133 s on 8 vCPUs (AMD EPYC 9755).", "HSE06 single points in our DFT code, with a search for lower electronic states (96 atoms): 88 s on one H100."]}